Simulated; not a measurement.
{"formula": "Zr2GaSb3", "space_group": "P-4m2", "property": "orbital make-up of the electronic states", "method": {"name": "r²SCAN, with Löwdin's projections of the states", "program": "our DFT code", "known_error": "In our tests on 61 crystals, our DFT code and VASP agreed within 0.05 eV on a centre and 1 point on a share nine times in ten, but another choice of orbitals often changes a share by 10 to 60% of itself, and typically moves a centre by 0.1 eV, or by 0.3 for an early metal's d and 0.7 for a metal's p."}, "notes": ["Our DFT code projects the states on free atoms' orbitals, made orthogonal by Löwdin's method, and our own script averages over energy, so counts and shares are approximate.", "A shell's centre is the mean energy of the middle 80% of its filled states, over all its element's atoms, and its marks are the means around their 10% and 90% points. Its count includes its share of the bonds, so a formally empty shell has one too.", "Energies are from the Fermi level, and states are counted down to −17 eV. A shell may have gaps between its marks, so its centre is a mean and needn't be a level. Weight in a distant band can pull a mark far out, and the centre too.", "Densities of states are of both spins, and are converged to about 5%, except beside narrow peaks and in dips. Those at the Fermi level are averaged over about 0.1 eV, so beside a steep edge they take in its tail.", "The rest of the states lies in shells that aren't named, such as most elements' outer s, or in no orbital, as between the atoms. Most metals' empty p shells aren't projected on, so their neighbours' counts and shares take in part of that weight.", "These states are calculated without spin–orbit coupling, which would split Sb 5p."], "structure": {"cell": {"a": 3.928, "c": 8.781}, "sites": [["Zr", "2g", 0, 0.5, 0.2607], ["Ga", "1a", 0, 0, 0], ["Sb", "1b", 0.5, 0.5, 0], ["Sb", "2g", 0, 0.5, 0.6147]], "relaxed_in": "r²SCAN", "starting_structure": "a calculated one, made by putting other elements into a structure from the Materials Project or the Crystallography Open Database and relaxing it with the learned potential PET-OMat"}, "values": {"filled_shells": {"Zr 4d": {"electrons_per_atom": 3.2, "centre_eV": -1.96, "lower_mark_eV": -6.5, "upper_mark_eV": -0.5}, "Ga 4s": {"electrons_per_atom": 1.2, "centre_eV": -6.27, "lower_mark_eV": -10.5, "upper_mark_eV": -2.1}, "Ga 4p": {"electrons_per_atom": 2.2, "centre_eV": null, "lower_mark_eV": null, "upper_mark_eV": -0.6}, "Sb 5s": {"electrons_per_atom": 1.5, "centre_eV": -9.36, "lower_mark_eV": -11.1, "upper_mark_eV": -5.7}, "Sb 5p": {"electrons_per_atom": 3.4, "centre_eV": -2.8, "lower_mark_eV": -5.9, "upper_mark_eV": -1.0}}, "states_at_the_fermi_level_per_eV_per_atom": 0.32, "mean_states_per_eV_per_atom_in_ranges_from_the_fermi_level": {"−1.5 to 0 eV": 0.7, "−0.3 to 0 eV": 0.38, "0 to 0.3 eV": 0.32, "0 to 1.5 eV": 0.31}, "shares_at_the_fermi_level_percent": {"Zr 4d": 54, "Sb 5p": 27, "Ga 4p": 12, "Ga 4s": 2, "Sb 5s": 1, "the rest": 4}, "states_at_the_fermi_level_per_eV_per_atom_of_its_element": {"Zr 4d": 0.53, "Ga 4s": 0.043, "Ga 4p": 0.23, "Sb 5s": 0.009, "Sb 5p": 0.17}}, "ground_state": {"method": "r²SCAN", "program": "our DFT code", "energy_above_hull_meV_per_atom": 0, "magnetic_order": "none"}, "notes_on_the_results": {"notes": ["Part of Ga 4p lies far down, among the s bands, which pull its lower mark down to −10.3 eV, and can pull its centre too, which comes out at −3.42 eV, so neither is given as a value.", "Within 1.5 eV of the Fermi level the density of states, per eV and atom and averaged over about 0.1 eV, is highest (1.35) at the lower end of that range. Within 1.5 eV of the Fermi level it is lowest (0.22) at the upper end of that range."]}, "run_times": {"this_property": ["Our DFT code, r²SCAN single point with density of states (6 atoms, 324 k-points, 2,312-point k-mesh for the density of states): 79 s on 4 vCPUs (AMD EPYC)."]}}